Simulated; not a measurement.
{"formula": "Mn4NiPd5", "space_group": "C2/m", "property": "magnetic ground state among collinear orders", "method": {"name": "r²SCAN", "program": "dft", "known_error": "On metals of V to Ni other than oxides and halides in our tests, it told rightly whether a magnet has a net moment or is an antiferromagnet in 82 of 96, made strong magnets' net moments 14% too large on average, and gave moments to 13 of 22 that have no magnetic order. Its competing phases and elements may have used any of our builds. Put on one zero, their energies agreed within 0.13 meV per atom in nine of ten, but about one magnetic run in fifty ended in another state."}, "notes": ["The moments are spins alone, and a site's is that within a sphere whose radius is about 0.4 of its atom's shortest bond.", "A label such as Mn1 counts that element's sites, in the structure's order.", "Plain r²SCAN's moments in the antiferromagnetic metals that we tested were about right where the measured ones are large, but 1 to 2 μB too high where those are about 2 μB or less. Plain r²SCAN also gives moments, small or large, to many metals that have no magnetic order.", "r²SCAN's large moments on Mn made several metals' volumes over 5% too large in our tests."], "caution": "Some of these results are doubtful; see the notes after them.", "structure": {"cell": {"a": 13.89, "b": 3.953, "c": 5.374, "beta": 104.08}, "sites": [["Mn", "4i", 0.196, 0, 0.1078], ["Mn", "4i", 0.4066, 0, 0.6875], ["Ni", "2a", 0, 0, 0], ["Pd", "2c", 0, 0, 0.5], ["Pd", "4i", 0.2038, 0, 0.6126], ["Pd", "4i", 0.3977, 0, 0.1726]], "relaxed_in": "r²SCAN", "starting_structure": "a calculated one from the Alexandria database"}, "values": {"magnetic_order": "antiferromagnetic", "kind_of_order_is_decided_in_this_method": true, "net_moment_μB_per_formula_unit": 0.0, "site_moments_μB": {"Mn1": [4.05, -4.05], "Mn2": [4.07, -4.07], "Ni": [0.09, -0.09], "Pd1": [0.14, -0.14], "Pd3": [0.04, -0.04]}, "list_of_orders": [{"order": "the ground state's order (spins opposed in all of the Mn1–Mn2 pairs at 2.81 Å, all of the Mn1–Mn1 pairs at 2.89 Å, none of the Mn2–Mn2 pairs at 3.65 Å and none at 3.71 Å)", "energy_meV_per_magnetic_atom": -123}, {"order": "spins opposed in all of the Mn1–Mn2 pairs at 2.81 Å, all of the Mn1–Mn1 pairs at 2.89 Å, all of the Mn2–Mn2 pairs at 3.65 Å and all at 3.71 Å", "energy_meV_per_magnetic_atom": -74}, {"order": "spins opposed in all of the Mn1–Mn2 pairs at 2.81 Å, none of the Mn1–Mn1 pairs at 2.89 Å, none of the Mn2–Mn2 pairs at 3.65 Å and none at 3.71 Å", "energy_meV_per_magnetic_atom": -37}, {"order": "parallel spins", "energy_meV_per_magnetic_atom": 0}]}, "ground_state": {"method": "r²SCAN", "program": "dft", "energy_above_hull_meV_per_atom": 51}, "notes_on_the_results": {"notes": ["By their coarse meshes of k-points, the list's energies can be several meV off.", "Spins are opposed in all of the Mn1–Mn2 pairs at 2.81 Å and in all of the Mn1–Mn1 pairs at 2.89 Å. The spins form alternating (010) layers, 2.0 Å apart.", "This is the lowest state found from 34 collinear starts. The list's distances and energies, per Mn, are from rougher runs with fewer k-points, on one structure close to the final one. With the two compared states relaxed and with the full k-points, this state lies 98 meV per Mn below parallel spins. The list leaves out further states, from −10.3 up."]}}